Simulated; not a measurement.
{"formula": "RhIr2Pt", "space_group": "R3m", "property": "relaxed structure and formation energy", "method": {"name": "r²SCAN", "program": "dft", "known_error": "On alloys and other crystals with few anions or none in our tests, it missed measured formation enthalpies by 0.05 eV per atom and volumes by 1.5% on average. Its competing phases and elements may have used any of our builds. Put on one zero, their energies agreed within 0.13 meV per atom in nine of ten, but about one magnetic run in fifty ended in another state."}, "notes": ["A learned potential took the relaxation's first steps, and DFT finished it. No distortion of lower symmetry was looked for, except any that an order of spins or orbitals brings, so the crystal may be unstable against one.", "The values with spin–orbit coupling rest on a further run, with no atom moved. All the others leave it out.", "The hull is built from a list of measured and predicted phases of these elements, in the same method. Most of those were relaxed by a learned potential and then loosely by DFT, which in a few left the potential's cell as it was.", "In our tests the cohesive energies of 22 transition metals missed by 0.4 eV per atom on average, and a compound carries its elements' errors in proportion.", "The states at the Fermi level are averaged over about 0.1 eV.", "A label such as Ir1 counts that element's sites, in the structure's order.", "The formation energy is relative to fcc Rh, fcc Ir and fcc Pt.", "Our list of phases has no other structure of this formula, so none was compared."], "structure": {"cell": {"a": 2.727, "c": 26.754}, "sites": [["Rh", "3a", 0, 0, 0], ["Ir", "3a", 0, 0, 0.2522], ["Ir", "3a", 0, 0, 0.5044], ["Pt", "3a", 0, 0, 0.7519]], "relaxed_in": "r²SCAN", "before_relaxation": {"source": "a calculated one from the Alexandria database", "space_group": "R3m", "cell": {"a": 2.754, "c": 26.892}, "sites": [["Rh", "3a", 0, 0, 0], ["Ir", "3a", 0, 0, 0.2523], ["Ir", "3a", 0, 0, 0.5051], ["Pt", "3a", 0, 0, 0.7524]]}}, "values": {"formation_energy_eV_per_atom": 0.003, "energy_above_hull_meV_per_atom": 29, "cohesive_energy_eV_per_atom": 6.34, "band_gap_eV": 0.0, "states_at_fermi_level_per_eV_per_atom": 1.15, "unenhanced_sommerfeld_coefficient_mJ_per_K2_per_mol_of_atoms": 2.72, "density_g_per_cm3": 19.73, "volume_Å3_per_atom": 14.36, "magnetic_order": "none", "formation_energy_with_spin_orbit_eV_per_atom": 0.001, "band_gap_with_spin_orbit_eV": 0.0, "states_at_fermi_level_with_spin_orbit_per_eV_per_atom": 1.15, "dimensions_of_bonding": 3, "is_polar": true, "nearest_neighbours_Å": {"Ir–Ir": 2.68, "Rh–Ir": 2.68, "Pt–Pt": 2.73}, "neighbours": {"Rh": "3 Ir at 2.68 Å, 6 Rh at 2.73 Å and 3 Pt at 2.77 Å [cuboctahedron]", "Ir1": "9 Ir (3 at 2.68 and 6 at 2.73 Å) and 3 Rh at 2.68 Å [cuboctahedron]", "Ir2": "9 Ir (3 at 2.68 and 6 at 2.73 Å) and 3 Pt at 2.78 Å [cuboctahedron]", "Pt": "6 Pt at 2.73 Å, 3 Rh at 2.77 Å and 3 Ir at 2.78 Å [cuboctahedron]"}, "lowest_mixture_of_other_formulas": [{"formula": "RhIr8", "space_group": "I4/mmm", "share_of_atoms": 0.476, "formation_energy_eV_per_atom": -0.012, "structure_is_from": "Alexandria"}, {"formula": "Rh2IrPt", "space_group": "P4/mmm", "share_of_atoms": 0.308, "formation_energy_eV_per_atom": -0.05, "structure_is_from": "our own calculations"}, {"formula": "RhPt4", "space_group": "I4/m", "share_of_atoms": 0.216, "formation_energy_eV_per_atom": -0.02, "structure_is_from": "Alexandria"}], "energy_above_that_mixture_meV_per_atom": 29}, "notes_on_the_results": {"notes": ["No lower state came from starting with parallel or opposed spins."]}, "run_times": {"relaxation_and_ground_state": ["The learned potential PET-MAD, first guess at the structure, which DFT may not use (4 atoms): 14 s on 4 vCPUs (AMD EPYC).", "r²SCAN single point, 15 runs: from 7 s (4 atoms, 722 k-points, light settings) to 28 s (8 atoms, 361 k-points, spin-polarised, light settings) on 4 vCPUs, summing to 3.3 min.", "r²SCAN single point, 2 runs (8 atoms, 392 k-points, spin-polarised, light settings): 9 to 10 s each on 16 vCPUs (AMD EPYC).", "r²SCAN relaxation (4 atoms, 784 k-points, 5 steps): 18 s on 4 vCPUs (Intel Xeon).", "r²SCAN relaxation (4 atoms, 3,456 k-points, 5 steps): 10 s on 16 vCPUs (AMD EPYC).", "r²SCAN single point with band energies (4 atoms, 784 k-points, bands at 338 k-points): 20 s on 4 vCPUs (AMD EPYC).", "r²SCAN single point with density of states (4 atoms, 2,646 k-points): 26 s on 4 vCPUs (AMD EPYC).", "r²SCAN+SOC single point with density of states (4 atoms, 2,646 k-points): 17 s on 16 vCPUs (AMD EPYC).", "Together these used 31 vCPU-minutes."]}}